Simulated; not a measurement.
{"formula": "LaScO3", "space_group": "Pnma", "property": "an insulator's gap by self-consistent GW, with excitons in the screening", "method": {"name": "QSGW with the vertex, starting from the crystal as relaxed in r²SCAN", "program": "VASP 6.6.1; our DFT code", "as_run": ["QSGW with the vertex, by VASP on top of our DFT code's G₀W₀, on the structure that r²SCAN relaxed in our DFT code, without spin–orbit coupling or phonons. Starting from HSE06, the levels and orbitals are iterated in both G and the screening, first plainly and then with the attraction between electrons and holes in the screening."], "in_general": "Quasiparticle self-consistent GW, with a vertex that adds the attraction between electrons and holes to its screening, and so removes most of plain QSGW's excess. A like method missed measured gaps by 0.3 eV on average over 101 crystals (Großmann and colleagues, 2025). Spin–orbit coupling and phonons, which both narrow gaps, are left out. Our DFT code calculates the first step and VASP the further cycles. Our own scripts extrapolate the first step in plane waves and k-points, add the cycles' change, corrected for their coarse mesh, and interpolate onto denser bands.", "caveats": ["The vertex's step is from 4 k-points, with 72 filled bands and 34 empty ones. The numerical error is about ±0.80 eV, its largest part from the vertex's bands and cycles."]}, "notes": ["QSGW with the vertex, by VASP on top of our DFT code's G₀W₀, on the structure that r²SCAN relaxed in our DFT code, without spin–orbit coupling or phonons. Starting from HSE06, the levels and orbitals are iterated in both G and the screening, first plainly and then with the attraction between electrons and holes in the screening.", "The attraction between electrons and holes makes the electrons screen more strongly, and that is what narrows the gap."], "values": {"band_gap_by_QSGW_with_the_vertex_in_eV": null, "least_direct_gap_by_QSGW_with_the_vertex_in_eV": null}, "structure": {"cell": {"a": 5.796, "b": 8.097, "c": 5.678}, "sites": [["La", "4c", 0.0438, 0.25, 0.4891], ["Sc", "4a", 0, 0, 0], ["O", "4c", 0.4679, 0.25, 0.598], ["O", "8d", 0.2042, 0.5522, 0.7043]], "relaxed_in": "r²SCAN", "starting_structure": "a measured one from the Crystallography Open Database"}, "notes_on_the_results": {"notes": ["Band gap by QSGW with the vertex: not settled. It is roughly 7.5 eV, but the error is too large to count it.", "Between the two edge states HSE06 gives a gap of 6.02 eV, one step of GW from it gives 7.14, QSGW gives 7.80 and QSGW with the vertex gives 7.53."]}, "run_times": {"this_calculation": ["Our DFT code, G₀W₀@HSE06 quasiparticle energies with their ground state (20 atoms, 8 k-points, 685 bands, 100 eV screening cutoff): 92 s on 4 vCPUs (AMD EPYC).", "Our DFT code, G₀W₀@HSE06 quasiparticle energies with their ground state (20 atoms, 3×3×3 k-mesh, 685 bands, 100 eV screening cutoff): 86 s on 16 vCPUs (AMD EPYC).", "Our DFT code, G₀W₀@r²SCAN quasiparticle energies with their ground state, 3 runs (20 atoms, 2 k-points): from 13 s (685 bands, 100 eV screening cutoff) to 75 s (1,362 bands, 165 eV screening cutoff) on 4 vCPUs (AMD EPYC), summing to 1.9 min.", "Our DFT code, G₀W₀@r²SCAN quasiparticle energies with their ground state (20 atoms, 2 k-points, 2,617 bands, 260 eV screening cutoff): 51 s on 16 vCPUs (AMD EPYC).", "Our DFT code, r²SCAN single point with band energies (20 atoms, 36 k-points, bands at 8 k-points): 12 s on 4 vCPUs (AMD EPYC)."]}}